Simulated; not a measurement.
{"formula": "CdBeSe2", "space_group": "Pmn2_1", "property": "orbital make-up of the electronic states", "method": {"name": "r²SCAN, with Löwdin's projections of the states", "program": "our DFT code", "known_error": "In our tests on 61 crystals, our DFT code and VASP agreed within 0.05 eV on a centre and 1 point on a share nine times in ten, but another choice of orbitals often changes a share by 10 to 60% of itself, and typically moves a centre by 0.1 eV, or by 0.3 for an early metal's d and 0.7 for a metal's p."}, "notes": ["Our DFT code projects the states on free atoms' orbitals, made orthogonal by Löwdin's method, and our own script averages over energy, so counts and shares are approximate.", "A shell's centre is the mean energy of the middle 80% of its filled states, over all its element's atoms, and its marks are the means around their 10% and 90% points. Its count includes its share of the bonds, so a formally empty shell has one too.", "In our tests against measurement (in arXiv:1505.05245 and arXiv:2007.11150), r²SCAN put the d states of Zn and Cd 1.6 to 3.2 eV too high.", "Energies are from the valence-band top, and states are counted down to −17 eV. A shell may have gaps between its marks, so its centre is a mean and needn't be a level. Weight in a distant band can pull a mark far out, and the centre too.", "The shares of the highest filled and the lowest empty state are means over any states that are degenerate with them. Those within 0.3 eV can differ, since a flatter band nearby can outweigh that state.", "These states are calculated without spin–orbit coupling, which would split Se 4p.", "The remaining notes are on the crystal's structure and ground state.", "The gap in r²SCAN is typically 20 to 30% too narrow, by our tests."], "caution": "Some of these results are doubtful; see the notes after them.", "structure": {"cell": {"a": 3.918, "b": 8.101, "c": 5.614}, "sites": [["Cd", "2a", 0, 0.1479, 0], ["Be", "2a", 0, 0.6087, 0.001], ["Se", "2a", 0, 0.4086, 0.2799], ["Se", "2a", 0, 0.8492, 0.1897]], "relaxed_in": "r²SCAN", "starting_structure": "a calculated one from the Alexandria database"}, "values": {"filled_shells": {"Cd 4d": {"electrons_per_atom": 10.0, "centre_eV": -8.21, "lower_mark_eV": -8.4, "upper_mark_eV": -7.9}, "Se 4p": {"electrons_per_atom": 4.8, "centre_eV": -2.61, "lower_mark_eV": -4.9, "upper_mark_eV": -0.9}}, "shares_within_0.3_eV_of_the_valence_band_top_percent": {"Se 4p": 94, "Cd 4d": 4, "the rest": 3}, "shares_within_0.3_eV_of_the_conduction_band_bottom_percent": {"Se 4p": 15, "the rest": 85}, "shares_of_the_highest_filled_state_percent": {"Se 4p": 95, "Cd 4d": 4, "the rest": 1}, "shares_of_the_lowest_empty_state_percent": {"Se 4p": 9, "the rest": 91}}, "ground_state": {"method": "r²SCAN", "program": "our DFT code", "energy_above_hull_meV_per_atom": 57, "magnetic_order": "none"}, "notes_on_the_results": {"notes": ["The rest of the states lies in shells that aren't named, such as most elements' outer s, or in no orbital, as between the atoms. At the conduction-band bottom it is so large that the named shells are a poor description. Most metals' empty p shells aren't projected on, so their neighbours' counts and shares take in part of that weight."]}, "run_times": {"this_property": ["Our DFT code, r²SCAN single point with density of states (8 atoms, 105 k-points, 980-point k-mesh for the density of states): 19 s on 16 vCPUs (AMD EPYC)."]}}